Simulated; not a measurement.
{"formula": "LiNbAs2O7", "space_group": "P1", "property": "doping limits", "method": {"name": "r²SCAN supercells of the charged native defects, at one k-point, corrected for their size, and set against HSE06's band edges", "program": "VASP 6.6.1, with our DFT code for the band edges and the permittivity, and pydefect 0.10.1 for the correction", "known_error": "Where two crystals' limits differed by 0.75 eV or more, the one with the lower value had reached the higher measured carrier density in 26 of 26 p-type pairs, mostly against three oxides, and 36 of 47 n-type ones, and in wide gaps the limits can be too hopeful by 0.7 eV or more."}, "notes": ["A limit is the Fermi level at which the first of these native defects costs nothing, and says nothing of whether a dopant dissolves or is shallow.", "The remaining notes are on the crystal's structure and ground state.", "In a wide-gap oxide of Ti, V, Nb, Ta, Mo or W, the gap in r²SCAN is typically 0 to 15% below the measured edge of absorption, by our tests."], "values": {"host_band_gap_eV": 4.29, "p_type_limit_above_valence_band_eV": null, "n_type_limit_below_conduction_band_eV": null, "growth_for_these_limits": "the only one that competing phases leave"}, "structure": {"cell": {"a": 5.055, "b": 5.184, "c": 6.157, "alpha": 109.6, "beta": 100.72, "gamma": 98.46}, "sites": [["Li", "1a", 0, 0, 0], ["Nb", "1a", 0.6222, 0.1454, 0.419], ["As", "1a", 0.1133, 0.7412, 0.5537], ["As", "1a", 0.466, 0.5383, 0.96], ["O", "1a", 0.2137, 0.705, 0.8228], ["O", "1a", 0.3211, 0.1767, 0.2532], ["O", "1a", 0.3975, 0.8043, 0.4601], ["O", "1a", 0.6309, 0.4143, 0.732], ["O", "1a", 0.7106, 0.8586, 0.133], ["O", "1a", 0.8906, 0.4387, 0.3637], ["O", "1a", 0.9639, 0.0148, 0.636]], "relaxed_in": "r²SCAN", "starting_structure": "a calculated one from the Alexandria database"}, "ground_state": {"method": "r²SCAN", "program": "our DFT code", "energy_above_hull_meV_per_atom": 50, "magnetic_order": "none"}, "notes_on_the_results": {"notes": ["The limits are from vacancies of Li, Nb, As and O; the vacancy of a whole As₂O₆ group; interstitial Li, Nb, As and O; the antisites Li on Nb, Li on As, Li on O, Nb on Li, Nb on As, Nb on O, As on Li, As on Nb, As on O, O on Li, O on Nb and O on As. Of the sites of O, only three were calculated. Net charges are in brackets, with any spin. The elements' usual charges are no guide here, so each is taken with its electrons paired at growing charges of both signs, up to one that is too great for it, and beyond 4 only as far as its ions' full charges lead. One that involves only Li keeps its usual charge, though. Unpaired electrons are tried where one of those states has a level for them. A listed state needn't be the defect's stable one anywhere in the gap, and at a high charge may include carriers that the host traps beside it. A defect that rebuilds its bonds in a way that wasn't calculated may cost less, which would make a limit too hopeful. No group was calculated as an interstitial. The supercell has 66 atoms, and its images lie 10.1 Å apart. There, at one mean-value k-point, away from Γ, VASP relaxed 324 defect structures with PBEsol, and then, with r²SCAN, each defect's best at each charge that it held. A relaxation stops, often at its first step in the second functional, once it is predicted to gain under 4 meV more in the first or 8 meV in the second, and that gain is counted. One that runs out of steps may have up to 50 meV left. The size correction (after Kumagai and Oba) uses a static permittivity of 9.3 to 15.9 by axis.", "Aligned by the mean electrostatic potential, HSE06's valence-band top lies 0.52 eV below r²SCAN's, and its conduction-band bottom 0.46 eV above r²SCAN's, whose gap is 3.31 eV with the supercell's settings. HSE06 can make a gap this wide too narrow, and both limits too hopeful. In our tests the limits were up to 0.7 eV too hopeful in main-group oxides and nitrides, and the gaps fell shortest in salts, while those of titanates and a tantalate were about right. The chemical potentials are bounded by the crystal's competing phases, calculated in our DFT code with r²SCAN at 0 K, and by O₂ at 1000 K and 1 bar, with free energies from CODATA and the NIST-JANAF tables. Any lower form of its own formula is ignored. These energies put the crystal 50 meV per atom above its competing phases of other formulas, so it is taken as level with them, which narrows the chemical potentials' range or fixes them.", "p-type limit: not settled, since the whole cell rearranged around one form of the O vacancy (2+), the O vacancy (4+), one form of interstitial As (3+), interstitial As (5+), one form of Li on O (3+), As on Li (4+), As on Nb (2+), As on Nb (4+), one form of As on O (3+) and one form of As on O (5+), which might pin first. The structures that did settle put it at 1.57 eV or more, counted from the valence-band top into the gap. With the Fermi level at that value, As on Li (2+) costs nothing. This is with chemical potentials, counted from the elements at 0 K, of −3.30 eV for Li, −6.54 eV for Nb, −0.98 eV for As and −1.45 eV for O, in equilibrium with solid As₂O₃ from the Materials Project, solid Li₃AsO₄ from the Materials Project, solid NbO(AsO₄) from OQMD and solid Nb₉O₂₁(AsO₄) from the Materials Project. The limit depends on how stable solid NbO(AsO₄) really is, for which only a predicted structure was used.", "In that growth, with the Fermi level at the valence-band top, the formation energies, in the order in which the donors would pin it, are −3.14 eV for As on Li (2+), −1.23 eV for interstitial Li (+), −3.28 eV for interstitial As (3+), −2.02 eV for interstitial Li (2+, spin 1/2), −4.95 eV for As on O (5+), −2.76 eV for Li on O (3+), −3.66 eV for Nb on Li (4+), −1.78 eV for the O vacancy (2+), −2.64 eV for As on O (3+), −2.25 eV for Nb on Li (3+, spin 1/2), −0.82 eV for Li on O (2+, spin 1/2), −0.73 eV for interstitial As (2+, spin 1/2), −0.69 eV for As on O (2+, spin 1/2), −0.05 eV for Li on O (+), 0.08 eV for interstitial O (2+), 0.53 eV for Nb on Li (2+), 2.39 eV for Nb on O (3+), 0.89 eV for As on O (+), 1.16 eV for interstitial As (+), 4.58 eV for Nb on O (2+, spin 1/2), 2.97 eV for O on Li (+), 3.22 eV for Nb on Li (+, spin 1/2) and 5.87 eV for O on As (+). For the Nb vacancy (+), the Nb vacancy (3+), the As vacancy (+), the As vacancy (3+), the As₂O₆ vacancy (2+), the As₂O₆ vacancy (4+), interstitial Nb (+), interstitial Nb (3+), interstitial Nb (5+), a lower form of interstitial O (2+), interstitial O (4+), interstitial O (3+), Li on Nb (2+), Li on Nb (4+), Li on As (2+), Li on As (4+), a lower form of Li on O (+), Li on O (4+), a lower form of Nb on Li (2+), Nb on As (2+), Nb on As (4+), Nb on O (+), a lower form of Nb on O (3+), Nb on O (5+), Nb on O (7+), Nb on O (4+), As on Li (+), As on O (7+), As on O (4+), As on O (6+), a lower form of O on Li (+), O on Li (3+), O on Li (2+), O on Nb (+), O on Nb (3+), a lower form of O on As (+) and O on As (3+) there is only a rough estimate from PBEsol, by which each would pin the Fermi level later. As on Li (2+) has 3 O at 1.74 to 2.06 Å, where Li had 4 O at 1.89 to 2.24 Å (of which 1 O is now 2.71 Å away), and lies 0.4 Å off the site.", "n-type limit: not settled, since the whole cell rearranged around one form of Li on As (2−) and As on Li (2−), which might pin first. The structures that did settle put it at 1.56 eV or more, counted from the conduction-band bottom into the gap. With the Fermi level at that value, the Li vacancy (−) costs nothing. This is in the same growth. The limit depends on how stable solid NbO(AsO₄) really is, for which only a predicted structure was used.", "In that growth, with the Fermi level at the conduction-band bottom, the formation energies, in the order in which the acceptors would pin it, are −1.56 eV for the Li vacancy (−), −2.83 eV for Li on Nb (2−), −2.23 eV for Li on As (2−), −2.20 eV for interstitial O (2−), −2.19 eV for As on Nb (2−), −2.08 eV for the O vacancy (2−), −3.96 eV for Li on As (4−), −3.80 eV for As on Nb (4−), −2.69 eV for As on Nb (3−, spin 1/2), −2.58 eV for the Nb vacancy (3−), −2.56 eV for Li on Nb (3−, spin 1/2), −3.40 eV for Li on Nb (4−), −1.79 eV for Li on As (3−, spin 1/2), −0.41 eV for As on Nb (−, spin 1/2), −1.13 eV for O on Li (3−), −0.31 eV for Li on Nb (−, spin 1/2), −0.54 eV for the Nb vacancy (2−, spin 1/2), −1.34 eV for O on As (5−), −0.89 eV for O on As (4−, spin 1/2), −0.37 eV for the As vacancy (2−, spin 1/2), 0.04 eV for the O vacancy (−, spin 1/2), 0.54 eV for O on Nb (3−, spin 1), 0.97 eV for As on O (3−), 0.43 eV for interstitial O (−, spin 1/2), 0.87 eV for Li on O (−), 2.78 eV for O on As (3−), 0.99 eV for Li on As (−, spin 1/2), 3.08 eV for O on Nb (2−, spin 1/2), 1.95 eV for the As vacancy (−), 2.07 eV for O on Li (−), 2.34 eV for interstitial As (−), 2.82 eV for As on O (−), 4.03 eV for O on As (−) and 8.63 eV for Nb on O (−). Where a defect costs more at a greater charge, by these energies it never takes that charge with the Fermi level in the gap. For the Nb vacancy (−), the Nb vacancy (5−), a lower form of the As vacancy (−), the As vacancy (3−), the As vacancy (5−), the O vacancy (4−), the As₂O₆ vacancy (2−), the As₂O₆ vacancy (4−), interstitial Nb (−), interstitial Nb (3−), a lower form of interstitial As (−), interstitial As (3−), interstitial O (4−), a lower form of Li on Nb (4−), a lower form of Li on As (4−), Li on O (3−), Nb on Li (2−), Nb on Li (4−), Nb on As (2−), Nb on As (4−), a lower form of Nb on O (−), Nb on O (3−), As on Li (4−), a lower form of As on Nb (4−), a lower form of As on O (3−), As on O (2−), a lower form of O on Li (−), O on Nb (−), O on Nb (5−), O on Nb (7−), O on Nb (4−), a lower form of O on As (−), a lower form of O on As (3−), a lower form of O on As (5−), O on As (7−) and O on As (2−) there is only a rough estimate from PBEsol, by which each would pin the Fermi level later. Around the Li vacancy (−), its 4 nearest O (at first 1.89 to 2.24 Å away) move about 0.1 Å outwards.", "Interstitial O (+) is left out, since it doesn't hold that charge here, and takes electrons from the valence band or from distant atoms. O on Li (2−) is left out, since it doesn't hold that charge here, and gives electrons to the conduction band or to distant atoms. Whether a defect holds a charge was tested only in PBEsol or r²SCAN, so a state that is left out might be held with the Fermi level between r²SCAN's band edge and HSE06's."]}, "run_times": {"this_property": ["Our DFT code, r²SCAN single point (11 atoms, 80 k-points): 26 s on 4 vCPUs (Intel Xeon).", "Our DFT code, HSE06 single point with band energies (11 atoms, 45 k-points, bands at 3 k-points): 55 s on 16 vCPUs (Intel Xeon).", "Our DFT code, r²SCAN single point with band energies (11 atoms, 140 k-points, bands at 4 k-points): 39 s on 4 vCPUs (Intel Xeon).", "Our DFT code, r²SCAN DFPT Γ-point phonons, permittivity and Born charges with their ground state (11 atoms, 80 k-points, further k-points of its own for the field's response): 47 s on 16 vCPUs (Intel Xeon).", "pydefect, finite-size charge corrections, 382 runs: 1 to 4 s each on 4 vCPUs, summing to 14 min.", "Its runs, timed or not, include those on the perfect crystal, and any on an element, but not those behind its hull of competing phases."]}}